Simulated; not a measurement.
{"formula": "Y2O3", "space_group": "Ia-3", "property": "a U for most anions' p and metals' d shells, and the gap", "method": {"name": "ACBN0, starting from the crystal as relaxed in r²SCAN", "program": "Octopus 16.4; Quantum ESPRESSO 7.5", "run_in": "PBEsol+U by ACBN0", "as_run": ["Octopus calculated a U, less its J, for each shell below, from its own orbitals and occupations by ACBN0, self-consistently in PBEsol, without spin or spin–orbit coupling and with no atom moved."], "by_quantity": ["band gap: PBEsol with ACBN0's U's"], "in_general": "ACBN0 gives most anions' p shells and most metals' filled or filling d shells a U, from their Hartree–Fock energy, self-consistently in PBEsol without spin–orbit coupling. Its orbitals aren't orthogonalised, which can change gaps by 1 eV. A magnet starts from its ground state's order, and its orbitals' states aren't searched. On 67 crystals, four magnetic, our tests missed measured gaps by 0.5 eV on average, and by up to 2.4. Octopus calculates the U's and the bands, and Quantum ESPRESSO checks the gap with the same U's. Our own scripts read the gaps from them."}, "notes": ["Octopus calculated a U, less its J, for each shell below, from its own orbitals and occupations by ACBN0, self-consistently in PBEsol, without spin or spin–orbit coupling and with no atom moved.", "The band edges were sought on the k-mesh, and at the ground state's own edges and nearest valleys."], "values": {"band_gap_by_ACBN0_in_eV": 6.54, "mean_U_of_the_most_electronegative_anion's_p_shell_by_ACBN0_in_eV": 8.3}, "structure": {"cell": {"a": 10.61}, "sites": [["Y", "8a", 0, 0, 0], ["Y", "24d", 0.2825, 0, 0.25], ["O", "48e", 0.0983, 0.1408, 0.6299]], "relaxed_in": "r²SCAN", "starting_structure": "a measured one from the Crystallography Open Database"}, "notes_on_the_results": {"notes": ["Hubbard U: Y1 4d 0.85, Y2 4d 0.78 and O 2p 8.34 eV. No other shell gets one. A state counts towards a U by its share on that shell, so the U is smaller, often by half, where the shell's band mixes with another.", "Band gap: those U's give 6.54 eV (Quantum ESPRESSO, which checks it, gives 6.57 eV). It is indirect, and the least direct one is 6.57 eV. In plain PBEsol, on the same structure, the gap is 4.05 eV."]}, "run_times": {"this_calculation": ["Octopus, PBEsol ACBN0 self-consistent DFT+U ground state with a second run without U (40 atoms, 2×2×2 k-mesh, 54×54×54 real-space grid): 2.7 h on 32 vCPUs (AMD EPYC)."]}}